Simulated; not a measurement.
{"formula": "U2Ir2Sn", "space_group": "P4/mbm", "property": "relaxed structure and formation energy", "method": {"name": "r²SCAN", "program": "dft", "known_error": "On compounds of Pa to Cm in our tests, with or without rVV10, it missed over 50 measured formation enthalpies by 0.07 to 0.08 eV per atom and 147 volumes by 2.2% on average."}, "notes": ["A learned potential took the relaxation's first steps, and DFT finished it. No distortion of lower symmetry was looked for, except any that an order of spins or orbitals brings, so the crystal may be unstable against one.", "The values with spin–orbit coupling rest on a further run, with no atom moved and the spins started along c. All the others leave it out. With Pa to Cm we haven't tested the coupling's effect on the formation energy, which can differ much between functionals.", "The hull is built from a list of measured and predicted phases of these elements, in the same method. Most of those were relaxed by a learned potential and then loosely by DFT, which in a few left the potential's cell as it was.", "In our tests the cohesive energies of 22 transition metals missed by 0.4 eV per atom on average, and a compound carries its elements' errors in proportion.", "In our tests the cohesive energies of Th to Cm missed by up to 1 eV per atom.", "The states at the Fermi level are averaged over about 0.1 eV.", "The formation energy is relative to α-U, fcc Ir and grey Sn.", "r²SCAN puts grey tin, the reference for Sn, about 0.1 eV per atom too far below white tin, the metal (against the real difference in Mehl et al., arXiv:2010.07168). So a metal's formation energy can be about 0.1 eV too high for each Sn atom, as our fit to measured intermetallics also finds, with a wide scatter. That changes its energy above the hull only where elemental Sn is a competing phase.", "A partly filled 5f shell has several states in r²SCAN, and a calculation can end in one that is up to 0.1 eV per atom above the lowest, with another gap and another ranking of the magnetic orders. In our tests, r²SCAN's volumes for metals with moments on uranium ran from 4% too small to 7% too large.", "The moments on uranium are the spins alone, without the orbital moment, which opposes the spin and is usually as large or larger. The real moments on uranium, and their order, may be quite different, and in many such metals they vanish.", "Uranium has no stable isotope, so this crystal is radioactive.", "DFT can miss strong correlation in the 5f bands of uranium, so the real states at the Fermi level may be quite different.", "r²SCAN can give a metal moments that are too large, or that the real one lacks, and can choose the wrong order."], "caution": "Some of these results are doubtful; see the notes after them.", "structure": {"cell": {"a": 7.654, "c": 3.615}, "sites": [["U", "4g", 0.1697, 0.6697, 0], ["Ir", "4h", 0.3649, 0.8649, 0.5], ["Sn", "2b", 0, 0, 0.5]], "relaxed_in": "r²SCAN", "before_relaxation": {"source": "a calculated one from the Materials Project", "space_group": "P4/mbm", "cell": {"a": 7.65, "c": 3.625}, "sites": [["U", "4g", 0.1695, 0.6695, 0], ["Ir", "4h", 0.3636, 0.8636, 0.5], ["Sn", "2b", 0, 0, 0.5]]}}, "values": {"formation_energy_eV_per_atom": -0.65, "energy_above_hull_meV_per_atom": 21, "cohesive_energy_eV_per_atom": 6.34, "band_gap_eV": 0.0, "states_at_fermi_level_per_eV_per_atom": 1.35, "unenhanced_sommerfeld_coefficient_mJ_per_K2_per_mol_of_atoms": 3.17, "density_g_per_cm3": 15.36, "volume_Å3_per_atom": 21.18, "magnetic_order": "antiferromagnetic", "kind_of_order_is_decided_in_this_method": true, "net_moment_μB_per_formula_unit": 0.0, "formation_energy_with_spin_orbit_eV_per_atom": -0.681, "band_gap_with_spin_orbit_eV": 0.0, "states_at_fermi_level_with_spin_orbit_per_eV_per_atom": 1.45, "dimensions_of_bonding": 3, "is_polar": false, "nearest_neighbours_Å": {"U–Ir": 2.78, "Ir–Sn": 2.98}, "neighbours": {"U": "6 Ir (2 at 2.78 and 4 at 2.96 Å), 4 Sn at 3.37 Å and 3 U (2 at 3.61 and 1 at 3.67 Å)", "Ir": "6 U (2 at 2.78 and 4 at 2.96 Å), 1 Ir at 2.93 Å and 2 Sn at 2.98 Å", "Sn": "4 Ir at 2.98 Å, 8 U at 3.37 Å and 2 Sn at 3.61 Å"}, "lowest_mixture_of_other_formulas": [{"formula": "UIrSn", "space_group": "P-62m", "share_of_atoms": 0.6, "formation_energy_eV_per_atom": -0.665, "structure_is_from": "the Materials Project"}, {"formula": "UIr", "space_group": "Cmcm", "share_of_atoms": 0.4, "formation_energy_eV_per_atom": -0.68, "structure_is_from": "the Materials Project"}], "energy_above_that_mixture_meV_per_atom": 21}, "notes_on_the_results": {"notes": ["Another structure of this formula, one from OQMD in space group P4_2/mnm, lies 2 meV per atom below the crystal, which counts as a tie, and has nearly the same volume.", "The relaxed crystal is itself among the listed phases, one from the Materials Project, and the Materials Project or the COD lists a sample in its space group.", "In its magnetic order, a distortion shifts atoms by up to 0.01 Å, which is averaged out in the structure that is given."]}, "run_times": {"relaxation_and_ground_state": ["r²SCAN single point, 5 runs (10 atoms): from 30 s (275 k-points, light settings) to 1.8 min (300 k-points, spin-polarised, light settings) on 4 vCPUs (AMD EPYC), summing to 6.1 min.", "r²SCAN single point, 15 runs (spin-polarised): from 40 s to 6.0 min (both of those: 20 atoms, 108 k-points, light settings) on 16 vCPUs (AMD EPYC), summing to 22 min.", "r²SCAN relaxation, 2 runs (spin-polarised, 7 steps): 1.9 min (10 atoms, 192 k-points) and 4.4 min (20 atoms, 96 k-points) on 16 vCPUs (AMD EPYC).", "r²SCAN single point with band energies (20 atoms, 256 k-points, bands at 91 k-points, spin-polarised): 2.6 min on 16 vCPUs (AMD EPYC).", "r²SCAN single point with density of states (20 atoms, 45 k-points, 360-point k-mesh for the density of states, spin-polarised): 51 s on 16 vCPUs (AMD EPYC).", "r²SCAN+SOC single point with density of states (20 atoms, 45 k-points, 360-point k-mesh for the density of states): 15 min on 16 vCPUs (AMD EPYC).", "Together these used 13 vCPU-hours."]}}